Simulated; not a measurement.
{"formula": "FeNi8Pd3", "space_group": "Pm", "property": "relaxed structure and formation energy", "method": {"name": "r²SCAN", "program": "dft", "known_error": "On magnetic metals in our tests, it missed measured formation enthalpies by 0.08 eV per atom and volumes by 2% on average. Its competing phases and elements may have used any of our builds. Put on one zero, their energies agreed within 0.13 meV per atom in nine of ten, but about one magnetic run in fifty ended in another state."}, "notes": ["A learned potential took the relaxation's first steps, and DFT finished it. No distortion of lower symmetry was looked for, except any that an order of spins or orbitals brings, so the crystal may be unstable against one.", "The hull is built from a list of measured and predicted phases of these elements, in the same method. Most of those were relaxed by a learned potential and then loosely by DFT, which in a few left the potential's cell as it was.", "In our tests the cohesive energies of 22 transition metals missed by 0.4 eV per atom on average, and a compound carries its elements' errors in proportion.", "The states at the Fermi level are averaged over about 0.1 eV.", "A label such as Ni1 counts that element's sites, in the structure's order.", "The formation energy is relative to ferromagnetic bcc Fe, ferromagnetic fcc Ni and fcc Pd (ferromagnetic in r²SCAN, unlike the real metal; the moments lower that metal by about 10 meV per Pd atom).", "Our list of phases has no other structure of this formula, so none was compared.", "r²SCAN puts the magnetic metals Cr, Fe and Co too low in energy beside many of their compounds, so one that has been made can seem unstable, most of all where that element is among its competing phases. In our tests, the formation energies of CoSb, Co₂P, Zr₂Co, HfCo₂, FeGe, FeSi and Cr₃Si lay about 0.1 to 0.2 eV per atom above measured ones, but those of Pt's alloys with Cr or Fe (CrPt₃, FePt, FePt₃ and Fe₃Pt) lay about as far below.", "r²SCAN can give a metal moments that are too large, or that the real one lacks, and can choose the wrong order."], "structure": {"cell": {"a": 6.208, "b": 2.625, "c": 8.766, "beta": 90.29}, "sites": [["Fe", "1a", 0, 0, 0], ["Ni", "1a", 0.0136, 0, 0.2903], ["Ni", "1a", 0.438, 0, 0.3333], ["Ni", "1a", 0.4722, 0, 0.9428], ["Ni", "1a", 0.929, 0, 0.6198], ["Ni", "1b", 0.1964, 0.5, 0.4822], ["Ni", "1b", 0.2713, 0.5, 0.1289], ["Ni", "1b", 0.7504, 0.5, 0.4316], ["Ni", "1b", 0.7632, 0.5, 0.8319], ["Pd", "1a", 0.5142, 0, 0.6288], ["Pd", "1b", 0.1917, 0.5, 0.7876], ["Pd", "1b", 0.6999, 0.5, 0.1424]], "relaxed_in": "r²SCAN", "before_relaxation": {"source": "a calculated one from the Alexandria database", "space_group": "Pm", "cell": {"a": 6.262, "b": 2.634, "c": 8.912, "beta": 90.06}, "sites": [["Fe", "1a", 0, 0, 0], ["Ni", "1a", 0.0113, 0, 0.2835], ["Ni", "1a", 0.4374, 0, 0.3339], ["Ni", "1a", 0.4633, 0, 0.9392], ["Ni", "1a", 0.9206, 0, 0.6191], ["Ni", "1b", 0.188, 0.5, 0.4824], ["Ni", "1b", 0.2723, 0.5, 0.1315], ["Ni", "1b", 0.7477, 0.5, 0.4278], ["Ni", "1b", 0.7596, 0.5, 0.8309], ["Pd", "1a", 0.5086, 0, 0.6275], ["Pd", "1b", 0.1851, 0.5, 0.7844], ["Pd", "1b", 0.696, 0.5, 0.1381]]}}, "values": {"formation_energy_eV_per_atom": 0.037, "energy_above_hull_meV_per_atom": 100, "cohesive_energy_eV_per_atom": 4.48, "band_gap_eV": 0.0, "states_at_fermi_level_per_eV_per_atom": 0.92, "unenhanced_sommerfeld_coefficient_mJ_per_K2_per_mol_of_atoms": 2.16, "density_g_per_cm3": 9.82, "volume_Å3_per_atom": 11.9, "magnetic_order": "ferromagnetic", "kind_of_order_is_decided_in_this_method": true, "net_moment_μB_per_formula_unit": 9.96, "dimensions_of_bonding": 3, "is_polar": true, "nearest_neighbours_Å": {"Ni–Ni": 2.38, "Fe–Ni": 2.41, "Ni–Pd": 2.55}, "neighbours": {"Fe": "5 Ni (2 at 2.41, 2 at 2.46 and 1 at 2.55 Å), 4 Pd (2 at 2.57 and 2 at 2.60 Å) and 2 Fe at 2.62 Å", "Ni1": "9 Ni at 2.41 to 2.66 Å, 1 Fe at 2.55 Å and 2 Pd at 2.68 Å", "Ni2, Ni5 and Ni7": "9 Ni at 2.38 to 2.80 Å and 3 Pd at 2.55 to 2.69 Å", "Ni3": "6 Ni (4 at 2.44 and 2 at 2.62 Å) and 5 Pd (2 at 2.57, 2 at 2.60 and 1 at 2.77 Å)", "Ni4": "8 Ni at 2.38 to 2.62 Å and 3 Pd (2 at 2.55 and 1 at 2.58 Å)", "Ni6": "2 Fe at 2.41 Å, 8 Ni at 2.44 to 2.62 Å and 1 Pd at 2.66 Å", "Ni8": "6 Ni (2 at 2.44, 2 at 2.50 and 2 at 2.62 Å), 2 Fe at 2.46 Å and 4 Pd (3 at 2.69 and 1 at 2.75 Å) [anticuboctahedron]", "Pd1": "9 Ni at 2.58 to 2.77 Å and 4 Pd (2 at 2.62 and 2 at 2.77 Å)", "Pd2": "6 Ni at 2.55 to 2.69 Å, 2 Fe at 2.57 Å and 4 Pd (2 at 2.62 and 2 at 2.77 Å)", "Pd3": "9 Ni at 2.55 to 2.75 Å, 2 Fe at 2.60 Å and 2 Pd at 2.62 Å"}, "lowest_mixture_of_other_formulas": [{"formula": "Ni", "share_of_atoms": 0.438}, {"formula": "FeNiPd4", "space_group": "Cmmm", "share_of_atoms": 0.375, "formation_energy_eV_per_atom": -0.137, "structure_is_by_analogy": true}, {"formula": "FeNi8", "space_group": "I4/mmm", "share_of_atoms": 0.188, "formation_energy_eV_per_atom": -0.06, "structure_is_from": "Alexandria"}], "energy_above_that_mixture_meV_per_atom": 100}, "run_times": {"relaxation_and_ground_state": ["The learned potential PET-OMat, first guess at the structure, which DFT may not use (12 atoms): 8 s on 4 vCPUs (AMD EPYC).", "r²SCAN single point, 2 runs (12 atoms): 25 s (72 k-points, spin-polarised) and 57 s (330 k-points, light settings) on 4 vCPUs.", "r²SCAN single point, 13 runs (spin-polarised): from 14 s (12 atoms, 330 k-points, light settings) to 5.2 min (24 atoms, 312 k-points) on 16 vCPUs, summing to 17 min.", "r²SCAN relaxation, 2 runs (spin-polarised): 69 s (12 atoms, 240 k-points, 6 steps) and 1.7 min (24 atoms, 140 k-points, 4 steps) on 16 vCPUs (Intel Xeon).", "r²SCAN single point, 5 runs (spin-polarised, light settings): from 3.6 min (24 atoms, 160 k-points) to 22 min (24 atoms, 192 k-points) on 16 vCPUs, summing to 54 min.", "r²SCAN single point, 2 runs (48 atoms, spin-polarised, light settings): 19 min (84 k-points) and 55 min (80 k-points) on 32 vCPUs.", "r²SCAN single point, with its SCF unconverged, 2 runs (48 atoms, spin-polarised, light settings): 23 min (80 k-points) and 46 min (84 k-points) on 16 vCPUs (Intel Xeon).", "r²SCAN relaxation (24 atoms, 120 k-points, spin-polarised, 9 steps): 16 min on 16 vCPUs (Intel Xeon).", "r²SCAN single point with band energies, 2 runs (12 atoms, 600 k-points, bands at 207 k-points, spin-polarised): 80 s to 3.3 min each on 16 vCPUs.", "Together these used 83 vCPU-hours."]}}